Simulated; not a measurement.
{"material": "amorphous Hf₈₅Zr₁₅ oxide", "family": "amorphous high-κ oxides", "design": {"base": "Hf", "second": "Zr", "second_percent": 15, "third": null, "third_percent": 0, "fourth": null, "fourth_percent": 0, "nitrogen": 0}, "nominal_atomic_percent": {"Hf": 28.33, "O": 66.67, "Zr": 5.0}, "method": "One cell of this glass, which learned potentials quenched from the melt and DFT then relaxed. One cell's values scatter about the glass's. Springs kept the hot anions from pairing. So fast a quench leaves more disorder than a real glass has, and the composition may really crystallise or unmix. VASP then calculated the cells in r²SCAN+rVV10 at one k-point, without spin. A cell counts as relaxed if no force is over 0.15 eV/Å. A learned potential proposes how the ions follow a strain or a field, and directions in which it slides are pinned. That can leave one cell's modulus a fifth too high. The moduli are Voigt's averages, an upper bound. Neighbours are counted within 1.32 times the cation's usual distance to its three nearest anions, and their means are over the cations. The mean bond length averages each kind of bond's median. The formation energy is from the elements' crystals and molecules, whose runs had their own cutoff and k-meshes, with no correction. The electrons' responses are plain r²SCAN's. The spectrum is of independent electrons on a finer mesh, with the empty bands raised by HSE06's shift. Tauc's line is fitted where α is 30,000 to 200,000 per cm, and no gap is given where it ends well below the cells' lowest transitions. The index is at 633 nm, from ε∞ in a finite field, with that spectrum's dispersion.", "check_against_measurements": {"summary": "Against measurements on dense films and bulk glasses of oxides and oxynitrides, this method's mean error, and its root-mean-square error in a change, were: density 1% low and 5% (45 cases); Young's modulus 18% low and 21% (29 cases); index 1% high and 3% (34 cases); dielectric constant κ 3% low and 37% (76 cases); Tauc gap 13% low and 23% (31 cases, and 1 with no value). Over amorphous materials of all sorts, they were 1% high and 2% for 50 bond lengths, and 1% high and 13% for 53 coordination numbers. No formation energy or thermal conductivity was compared.", "properties": {"density": {"bar": "met", "least_change_taken_as_resolved": "12%"}, "Young's modulus": {"bar": "missed, with an error in a change of 21% (23% among films), against a bar of 11% and 64% for predicting no change", "least_change_taken_as_resolved": "26%"}, "refractive index": {"bar": "missed, with an error in a change of 4.1% among films, against a bar of 3.5% and 19% for predicting no change", "least_change_taken_as_resolved": "7%"}, "dielectric constant κ": {"bar": "missed, with an error in a change of 37% (45% among films), against a bar of 15% and 90% for predicting no change", "least_change_taken_as_resolved": "57%"}, "Tauc gap": {"bar": "missed, with an error in a change of 23%, against a bar of 9% and 39% for predicting no change", "least_change_taken_as_resolved": "26%"}, "mean bond length": {"bar": "missed, with an error in a change of 2.7% among films, against a bar of 2% and 22% for predicting no change", "least_change_taken_as_resolved": "4%"}, "mean coordination number": {"bar": "missed, with an error in a change of 13% (15% among films), against a bar of 10% and 69% for predicting no change", "least_change_taken_as_resolved": "17%"}}}, "atoms_in_the_cell": {"Hf": 28, "O": 66, "Zr": 5}, "density_g_per_cm3": 8.616, "youngs_modulus_gpa": 154.924, "mean_coordination": 6.273, "mean_bond_length_angstrom": 2.103, "formation_energy_ev_per_atom": -3.698, "static_dielectric_constant": 16.71, "refractive_index": 2.083, "tauc_gap_ev": 5.347, "bulk_modulus_gpa": 148.549, "shear_modulus_gpa": 58.41, "electronic_dielectric_constant": 4.21, "hse06_gap_between_levels_at_gamma_ev": 5.063, "failures": [], "structure_from_the_learned_potential": {"cubic_cell_side_angstrom": 10.804, "positions_angstrom": {"Hf": [[0.158, 5.353, 9.678], [3.414, 3.596, 3.837], [6.543, 8.911, 5.8], [5.33, 0.62, 0.001], [2.298, 4.83, 7.37], [2.461, 3.141, 10.72], [3.522, 5.93, 1.437], [2.444, 9.153, 1.179], [10.478, 4.995, 1.991], [8.262, 2.939, 10.436], [3.256, 0.077, 4.004], [5.86, 3.679, 6.829], [6.044, 9.085, 2.195], [8.852, 1.509, 5.671], [10.79, 0.388, 10.211], [7.3, 5.657, 1.314], [4.565, 8.696, 9.643], [7.827, 7.015, 8.652], [5.264, 5.252, 9.605], [0.059, 7.184, 7.047], [5.995, 5.895, 4.399], [1.099, 7.417, 3.889], [0.507, 1.331, 2.511], [0.44, 3.573, 4.899], [4.684, 0.253, 7.121], [8.32, 0.34, 2.518], [9.735, 8.261, 0.365], [8.793, 4.479, 6.95]], "O": [[0.779, 5.394, 3.705], [3.41, 4.97, 10.365], [1.977, 6.705, 5.917], [10.253, 7.718, 5.077], [10.774, 6.517, 0.554], [6.98, 1.407, 9.905], [6.625, 4.171, 10.642], [6.211, 0.392, 1.915], [0.132, 1.856, 5.992], [2.279, 8.992, 4.509], [7.702, 2.601, 7.097], [4.738, 2.145, 7.383], [7.834, 2.183, 1.601], [10.583, 8.212, 2.559], [9.405, 0.083, 7.044], [9.399, 1.575, 9.404], [0.765, 4.231, 0.449], [2.961, 3.948, 1.859], [5.684, 7.126, 9.038], [8.013, 7.039, 10.727], [1.837, 10.606, 2.57], [4.736, 9.918, 5.313], [4.388, 1.77, 3.375], [8.911, 4.411, 0.874], [2.396, 3.935, 5.568], [5.551, 10.524, 8.925], [8.914, 6.467, 7.042], [2.294, 7.348, 2.23], [6.926, 5.045, 8.199], [4.238, 2.221, 10.766], [7.411, 1.529, 4.184], [9.355, 4.325, 9.018], [4.148, 9.499, 2.608], [9.951, 7.295, 9.064], [0.118, 4.875, 6.623], [1.895, 2.092, 3.882], [7.494, 7.313, 5.093], [7.419, 8.74, 7.721], [5.136, 3.725, 4.915], [1.248, 1.595, 0.572], [9.242, 3.484, 5.211], [0.705, 9.35, 0.136], [3.778, 9.183, 7.816], [1.017, 8.952, 7.028], [8.869, 6.144, 2.671], [7.124, 4.872, 5.703], [1.443, 6.34, 8.421], [4.307, 4.811, 7.735], [3.323, 7.666, 0.008], [6.709, 0.082, 6.631], [8.323, 9.144, 1.782], [2.744, 0.379, 6.048], [10.572, 3.173, 2.921], [4.104, 5.6, 3.436], [5.948, 9.202, 0.249], [9.869, 0.54, 1.283], [1.28, 0.615, 8.713], [5.011, 7.371, 5.66], [7.335, 9.607, 3.974], [6.532, 7.191, 2.765], [9.123, 9.802, 9.822], [9.809, 0.591, 3.887], [5.366, 6.138, 0.743], [6.553, 4.488, 2.844], [1.617, 3.719, 8.868], [3.568, 10.265, 10.722]], "Zr": [[0.853, 0.164, 6.924], [8.756, 7.931, 3.596], [3.197, 8.301, 6.118], [6.3, 2.501, 2.96], [7.892, 0.036, 8.517]]}}, "structure_relaxed_by_dft": {"cubic_cell_side_angstrom": 10.785, "positions_angstrom": {"Hf": [[0.158, 5.342, 9.658], [3.399, 3.593, 3.831], [6.526, 8.888, 5.787], [5.335, 0.624, 0.011], [2.294, 4.832, 7.347], [2.452, 3.134, 10.693], [3.501, 5.917, 1.432], [2.451, 9.138, 1.176], [10.462, 4.982, 1.989], [8.246, 2.935, 10.409], [3.252, 0.08, 3.989], [5.847, 3.69, 6.818], [6.042, 9.059, 2.18], [8.822, 1.5, 5.662], [10.774, 0.376, 10.2], [7.291, 5.638, 1.307], [4.563, 8.699, 9.621], [7.807, 7.0, 8.643], [5.246, 5.243, 9.597], [0.052, 7.172, 7.041], [5.984, 5.886, 4.384], [1.103, 7.397, 3.893], [0.495, 1.325, 2.507], [0.433, 3.564, 4.883], [4.685, 0.26, 7.101], [8.299, 0.339, 2.518], [9.72, 8.246, 0.374], [8.781, 4.475, 6.93]], "O": [[0.798, 5.371, 3.696], [3.388, 4.97, 10.341], [1.979, 6.688, 5.901], [10.235, 7.69, 5.072], [10.752, 6.502, 0.555], [6.968, 1.406, 9.888], [6.617, 4.162, 10.618], [6.197, 0.39, 1.925], [0.117, 1.86, 5.997], [2.266, 8.977, 4.485], [7.687, 2.601, 7.093], [4.718, 2.153, 7.357], [7.818, 2.179, 1.596], [10.559, 8.197, 2.558], [9.394, 0.065, 7.028], [9.389, 1.565, 9.39], [0.785, 4.235, 0.455], [2.96, 3.926, 1.85], [5.678, 7.116, 9.047], [8.0, 7.023, 10.715], [1.836, 10.594, 2.557], [4.729, 9.903, 5.293], [4.37, 1.761, 3.38], [8.908, 4.395, 0.863], [2.389, 3.929, 5.559], [5.541, 10.52, 8.903], [8.89, 6.459, 7.03], [2.278, 7.338, 2.226], [6.914, 5.039, 8.189], [4.241, 2.229, 10.762], [7.389, 1.513, 4.18], [9.335, 4.312, 9.0], [4.144, 9.479, 2.597], [9.933, 7.269, 9.05], [0.118, 4.878, 6.609], [1.873, 2.095, 3.883], [7.477, 7.295, 5.091], [7.398, 8.724, 7.705], [5.137, 3.718, 4.895], [1.226, 1.606, 0.573], [9.216, 3.47, 5.191], [0.706, 9.324, 0.138], [3.782, 9.175, 7.798], [1.026, 8.929, 7.001], [8.858, 6.129, 2.667], [7.114, 4.87, 5.698], [1.442, 6.338, 8.405], [4.299, 4.817, 7.724], [3.342, 7.655, 0.018], [6.709, 0.095, 6.605], [8.298, 9.129, 1.777], [2.74, 0.362, 6.031], [10.536, 3.164, 2.911], [4.094, 5.59, 3.426], [5.953, 9.209, 0.237], [9.847, 0.518, 1.281], [1.291, 0.592, 8.704], [4.997, 7.359, 5.637], [7.314, 9.584, 3.96], [6.534, 7.171, 2.757], [9.104, 9.772, 9.806], [9.791, 0.59, 3.89], [5.353, 6.111, 0.752], [6.562, 4.482, 2.842], [1.611, 3.717, 8.847], [3.568, 10.257, 10.701]], "Zr": [[0.846, 0.168, 6.91], [8.742, 7.914, 3.592], [3.184, 8.305, 6.103], [6.282, 2.5, 2.963], [7.882, 0.034, 8.505]]}}, "run_times": ["melt and quench on the learned potential PET-MAD-S 1.6 (with VASP's single points, to correct its pressure), 6 runs (99 atoms): 6,443 to 7,162 s each on 4 vCPUs (AMD EPYC).", "r²SCAN+rVV10 relaxation in VASP, 6 runs (99 atoms): 318 to 1,533 s each on 16 vCPUs (AMD EPYC).", "r²SCAN response to a field in VASP, 4 runs (99 atoms): 1,031 to 1,986 s each on 16 vCPUs (AMD EPYC, Intel Xeon).", "r²SCAN+rVV10 force constants in VASP, 4 runs (99 atoms): 448 to 720 s each on 16 vCPUs (AMD EPYC).", "r²SCAN+rVV10 elastic constants in VASP, 6 runs (99 atoms): 790 to 2,136 s each on 16 vCPUs (AMD EPYC, Intel Xeon).", "HSE06 levels in VASP, 4 runs (99 atoms): 185 to 376 s each on 16 vCPUs (AMD EPYC).", "r²SCAN optical spectrum in VASP, 4 runs (99 atoms): 508 to 1,411 s each on 16 vCPUs (AMD EPYC)."]}